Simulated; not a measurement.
{"material": "amorphous Ge₃₉Te₃₇Se₂₄", "family": "selector and phase-change alloys", "design": {"base": "Ge", "second": "Se", "second_percent": 24, "third": "Te", "third_percent": 37, "fourth": null, "fourth_percent": 0}, "nominal_atomic_percent": {"Ge": 39.0, "Se": 24.0, "Te": 37.0}, "method": "One cell of this glass, which learned potentials quenched from the melt and DFT then relaxed. One cell's values scatter about the glass's. The melts were cooled under a load, which was chosen to bring six trial glasses near their measured densities. So fast a quench leaves more disorder than a real glass has, and the composition may really crystallise or unmix. VASP then calculated the cells in r²SCAN+rVV10 at one k-point, without spin. A cell counts as relaxed if no force is over 0.15 eV/Å. A learned potential proposes how the ions follow a strain or a field, and directions in which it slides are pinned. That can leave one cell's modulus a fifth too high. The moduli are Voigt's averages, an upper bound. Neighbours are counted within 0.4 Å of the sum of their covalent radii but not across four-membered rings, and their means are over the atoms. The mean bond length averages each kind of bond's median. The formation energy is from the elements' crystals and molecules, whose runs had their own cutoff and k-meshes, with no correction. The electrons' responses are plain r²SCAN's. The spectrum is of independent electrons on a finer mesh, with the empty bands raised by HSE06's shift. Tauc's line is fitted where α is 100,000 to 400,000 per cm. The index is at 1550 nm, from that spectrum alone. The index leaves out the defects' absorption, below the Tauc gap or under 0.25 eV in r²SCAN. A nearly gapless cell's index can be a fifth from the others'.", "check_against_measurements": {"summary": "Against measurements on chalcogenide films and glasses, this method's mean error, and its root-mean-square error in a change, were: density 3% low and 4% (32 cases, and 1 with no value); Young's modulus 14% low and 20% (32 cases); index 7% high and 11% (18 cases); dielectric constant κ 4% high and 24% (8 cases, and 2 with no value); Tauc gap 22% low and 29% (27 cases). Over amorphous materials of all sorts, they were 1% high and 2% for 50 bond lengths, and 1% high and 13% for 53 coordination numbers. Between like materials the Tauc gap did no better than predicting no change. There were too few cases to judge dielectric constant κ. No formation energy or thermal conductivity was compared.", "properties": {"density": {"bar": "met", "least_change_taken_as_resolved": "10%"}, "Young's modulus": {"bar": "missed, with an error in a change of 20%, against a bar of 13% and 44% for predicting no change", "least_change_taken_as_resolved": "22%"}, "refractive index": {"bar": "missed, with an error in a change of 11%, against a bar of 3.5% and 22% for predicting no change", "least_change_taken_as_resolved": "13%"}, "mean bond length": {"bar": "missed, with an error in a change of 2.7% among films, against a bar of 2% and 22% for predicting no change", "least_change_taken_as_resolved": "4%"}, "mean coordination number": {"bar": "missed, with an error in a change of 13% (15% among films), against a bar of 10% and 69% for predicting no change", "least_change_taken_as_resolved": "17%"}}, "failed": {"Tauc gap, between like materials": "an error in a change of 29%, against a bar of 9% and 24% for predicting no change"}}, "atoms_in_the_cell": {"Ge": 39, "Se": 24, "Te": 37}, "density_g_per_cm3": 5.104, "youngs_modulus_gpa": 25.303, "mean_coordination": 2.8, "mean_bond_length_angstrom": 2.596, "formation_energy_ev_per_atom": -0.032, "refractive_index": 4.049, "tauc_gap_ev": 0.641, "bulk_modulus_gpa": 20.897, "shear_modulus_gpa": 9.745, "hse06_gap_between_levels_at_gamma_ev": 1.002, "failures": ["It gave no response to a field. Its ε∞ was very uneven or far too large, as a level in the gap can make it, and is left out."], "structure_from_the_learned_potential": {"cubic_cell_side_angstrom": 14.587, "positions_angstrom": {"Ge": [[7.813, 8.69, 10.214], [7.544, 4.302, 11.742], [13.763, 10.592, 1.227], [7.472, 10.379, 3.872], [4.411, 0.014, 7.391], [7.674, 9.651, 0.027], [1.893, 11.495, 8.108], [14.546, 0.3, 0.225], [0.378, 7.797, 3.308], [1.847, 8.352, 0.056], [2.811, 13.285, 4.292], [9.129, 4.887, 2.931], [12.166, 4.149, 7.484], [6.142, 0.197, 3.742], [8.667, 12.279, 9.88], [11.659, 13.628, 11.601], [3.909, 5.805, 8.184], [9.828, 12.602, 5.577], [4.827, 7.557, 11.886], [11.705, 7.711, 9.511], [11.031, 4.876, 11.222], [10.613, 7.974, 4.809], [11.132, 3.643, 3.638], [5.389, 10.852, 14.411], [0.656, 5.746, 1.897], [8.545, 9.268, 7.898], [13.316, 12.801, 2.768], [6.615, 3.374, 9.614], [12.833, 11.669, 12.617], [2.342, 1.099, 14.186], [10.292, 12.792, 0.315], [3.719, 3.736, 11.69], [5.201, 14.569, 1.349], [1.059, 14.008, 10.653], [8.16, 6.788, 11.825], [6.281, 4.084, 3.929], [3.266, 8.01, 7.182], [6.019, 0.197, 13.485], [2.647, 4.946, 4.759]], "Se": [[3.696, 12.748, 8.919], [7.371, 3.683, 1.839], [10.796, 13.251, 9.401], [11.678, 14.174, 1.612], [6.805, 7.515, 13.651], [3.599, 1.747, 1.561], [0.51, 14.372, 2.645], [9.089, 10.41, 11.328], [5.527, 9.203, 10.134], [7.73, 11.494, 7.842], [5.292, 13.165, 5.371], [11.373, 10.704, 14.334], [4.498, 2.302, 9.942], [9.907, 10.626, 4.056], [5.557, 2.136, 5.046], [3.711, 14.356, 12.794], [1.776, 3.05, 12.814], [9.742, 14.026, 12.946], [1.15, 3.859, 3.271], [2.562, 6.139, 0.507], [7.354, 8.428, 2.268], [4.654, 5.841, 3.828], [8.127, 5.07, 5.078], [6.441, 12.389, 12.902]], "Te": [[7.144, 8.314, 5.905], [13.968, 8.251, 13.91], [1.898, 9.074, 9.095], [2.865, 3.734, 7.027], [12.969, 5.339, 0.651], [9.691, 3.016, 12.44], [12.424, 1.011, 6.435], [1.728, 11.082, 5.527], [3.374, 9.655, 12.93], [10.036, 2.121, 5.492], [13.823, 6.033, 8.625], [4.603, 9.785, 5.866], [3.997, 12.222, 1.63], [12.831, 9.179, 3.746], [11.123, 9.306, 7.376], [5.598, 4.056, 13.458], [0.462, 12.338, 13.815], [2.052, 0.629, 6.088], [2.635, 5.857, 10.486], [13.716, 9.959, 10.831], [10.048, 5.367, 8.784], [7.969, 12.524, 1.513], [6.869, 14.186, 10.294], [13.407, 0.928, 11.493], [6.473, 5.588, 8.234], [13.628, 4.696, 11.047], [12.564, 2.773, 1.648], [0.456, 0.905, 8.441], [12.581, 12.974, 5.373], [8.808, 14.376, 3.496], [8.101, 1.508, 8.609], [1.894, 9.682, 2.35], [1.251, 7.036, 5.678], [10.585, 7.023, 12.655], [12.3, 5.477, 5.116], [14.109, 12.272, 9.111], [9.683, 7.25, 1.913]]}}, "structure_relaxed_by_dft": {"cubic_cell_side_angstrom": 14.541, "positions_angstrom": {"Ge": [[7.902, 8.53, 10.05], [7.287, 4.269, 11.742], [13.759, 10.435, 1.106], [7.608, 10.469, 3.712], [4.585, 0.153, 7.36], [7.722, 9.65, 14.454], [1.867, 11.573, 7.983], [14.479, 0.239, 0.287], [0.381, 7.755, 3.324], [1.855, 8.254, 0.021], [2.499, 13.478, 4.069], [9.157, 4.927, 2.687], [12.423, 4.084, 7.542], [6.258, 0.398, 3.757], [8.616, 12.194, 9.825], [11.577, 13.633, 11.592], [4.248, 6.06, 8.477], [9.634, 12.896, 5.575], [4.8, 7.488, 11.795], [10.725, 7.036, 9.392], [11.175, 4.095, 11.318], [10.648, 7.709, 4.76], [11.062, 3.644, 3.584], [5.387, 10.767, 14.464], [0.653, 5.653, 1.99], [8.522, 9.208, 7.726], [13.281, 12.529, 3.039], [6.49, 3.36, 9.556], [12.781, 11.678, 12.564], [2.312, 1.033, 14.255], [10.307, 12.623, 0.372], [3.401, 3.849, 11.683], [5.255, 0.01, 1.406], [1.02, 14.08, 10.536], [8.173, 6.662, 11.72], [6.257, 4.277, 3.821], [3.445, 8.071, 7.122], [5.996, 0.126, 13.436], [2.692, 5.019, 4.848]], "Se": [[3.694, 12.788, 8.794], [7.299, 3.745, 1.724], [10.674, 13.333, 9.394], [11.803, 13.924, 1.636], [6.829, 7.496, 13.525], [3.523, 1.667, 1.689], [0.405, 14.323, 2.805], [9.112, 10.325, 11.207], [5.587, 9.045, 9.985], [7.795, 11.463, 7.718], [5.639, 13.344, 5.436], [11.333, 10.563, 14.195], [4.254, 2.484, 9.876], [9.95, 10.796, 4.278], [5.595, 2.368, 5.027], [3.635, 14.26, 12.822], [1.56, 2.898, 12.828], [9.723, 13.962, 13.04], [1.177, 3.823, 3.423], [2.506, 6.031, 0.49], [7.647, 8.433, 2.181], [4.57, 5.958, 3.683], [8.161, 5.37, 4.803], [6.296, 12.243, 12.821]], "Te": [[6.931, 8.339, 5.831], [13.888, 8.192, 13.905], [1.913, 9.156, 8.935], [3.102, 3.981, 7.167], [12.965, 5.156, 0.686], [9.199, 2.874, 12.712], [12.446, 1.25, 6.536], [1.52, 11.296, 5.413], [3.408, 9.603, 12.914], [9.895, 2.143, 5.388], [13.363, 6.312, 8.914], [4.6, 9.955, 5.768], [4.29, 12.09, 1.966], [12.77, 9.12, 3.745], [11.107, 8.904, 7.268], [5.285, 4.166, 13.426], [0.5, 12.331, 13.733], [2.22, 0.85, 5.995], [2.26, 6.024, 10.673], [13.653, 9.946, 10.85], [10.01, 4.389, 8.786], [7.987, 12.477, 1.527], [6.695, 14.004, 10.255], [13.335, 0.979, 11.478], [6.806, 5.378, 7.917], [14.067, 5.009, 11.264], [12.477, 2.594, 1.684], [0.494, 1.052, 8.239], [12.39, 13.064, 5.608], [8.932, 0.091, 3.325], [7.868, 1.364, 8.576], [1.903, 9.615, 2.292], [1.3, 7.098, 5.7], [10.689, 6.612, 12.335], [12.35, 5.421, 5.094], [14.037, 12.22, 9.102], [9.892, 7.178, 1.601]]}}, "run_times": ["melt and quench on a learned NEP in LAMMPS, and an anneal on PET-MAD-S 1.6, 6 runs (100 atoms): 1,294 to 1,325 s each on 4 vCPUs (AMD EPYC).", "r²SCAN+rVV10 relaxation in VASP, 6 runs (100 atoms): 561 to 1,905 s each on 16 vCPUs (AMD EPYC, Intel Xeon).", "r²SCAN response to a field in VASP, 4 runs (100 atoms): 2,480 to 3,074 s each on 16 vCPUs (AMD EPYC).", "r²SCAN+rVV10 force constants in VASP, 4 runs (100 atoms): 388 to 920 s each on 16 vCPUs (AMD EPYC, Intel Xeon).", "r²SCAN+rVV10 elastic constants in VASP, 6 runs (100 atoms): 631 to 1,219 s each on 16 vCPUs (AMD EPYC, Intel Xeon).", "HSE06 levels in VASP, 4 runs (100 atoms): 217 to 705 s each on 16 vCPUs (AMD EPYC).", "r²SCAN optical spectrum in VASP, 4 runs (100 atoms): 627 to 750 s each on 16 vCPUs (AMD EPYC, Intel Xeon)."]}